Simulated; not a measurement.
{"formula": "InVO4", "space_group": "P2/c", "property": "surface energy and band edges", "of": {"face": "(0 0 1)", "termination": "O, with O at 0.33 Å and InV at 1.02 Å beneath it as cut"}, "method": {"name": "r²SCAN on a slab, with HSE06 for the band edges that are marked so", "program": "dft", "known_error": "In our tests on ten faces, ionisation energies were on average 0.4 eV off in HSE06 and 0.8 in r²SCAN, and up to 1.1 and 1.7 too low (MgO), and seven faces' affinities 0.3 and 0.4 eV off on average, and up to 0.9 and 1.2; the surface energy is untested."}, "notes": ["The cut breaks 7.5 In–O (2.15 Å) and 7.5 V–O (1.85 Å) bonds per nm², for the two new faces together.", "The slab is bare and stoichiometric. A learned potential (PET-OMat) chose its cut and starting positions, from which r²SCAN relaxed it, with its middle held. A reconstruction may have been missed.", "The remaining notes are on the crystal's structure and ground state.", "A real form can lie above another if it is made at high pressure or temperature. DFT can also misrank two forms, as r²SCAN puts rutile above anatase, and hcp Co above bcc.", "The gap in r²SCAN is typically 20 to 30% too narrow, by our tests."], "structure": {"cell": {"a": 4.737, "b": 5.632, "c": 4.942, "beta": 92.15}, "sites": [["In", "2e", 0, 0.2005, 0.25], ["V", "2f", 0.5, 0.6809, 0.25], ["O", "4g", 0.2515, 0.1235, 0.611], ["O", "4g", 0.2897, 0.4032, 0.0441]], "relaxed_in": "r²SCAN", "starting_structure": "a calculated one from the Materials Project", "slab": {"atoms": 60, "thickness_A": 24.7, "surface_cell": {"a": 4.74, "b": 5.63, "gamma": 90.0}}}, "values": {"surface_energy_J_per_m2": 1.07, "ionisation_energy_eV": 6.99, "electron_affinity_eV": 5.01, "ionisation_energy_hse06_eV": 7.65, "electron_affinity_hse06_eV": 4.61, "gap_at_face_eV": 1.98, "tensile_surface_stress_averaged_over_directions_N_per_m": 1.7, "outer_atoms_move_out_from_slab_middle_A": {"O": -0.17}}, "ground_state": {"method": "r²SCAN", "program": "dft", "energy_above_hull_meV_per_atom": 57, "magnetic_order": "none"}, "notes_on_the_results": {"notes": ["Another cut of this face gives 1.05 J/m².", "The remaining notes are on the crystal's structure and ground state.", "The crystal lies 57 meV per atom above another structure of this formula, a measured one (COD 2106117) in space group Cmcm."]}, "run_times": {"this_property": ["The learned potential PET-OMat, first guess at the structure, which DFT may not use (12 atoms): 12 s on 4 vCPUs (AMD EPYC).", "The learned potential PET-OMat, screening and relaxations of candidate slabs, 3 runs (at most 128 atoms): from 1.8 min (1 face) to 8.5 min (14 faces) on 16 vCPUs (AMD EPYC), summing to 13 min.", "r²SCAN relaxation in a fixed cell, 10 runs (cell with vacuum): from 10 s (24 atoms, 16 k-points, 6 steps) to 35 s (60 atoms, 12 k-points, 10 steps) on 16 vCPUs (AMD EPYC), summing to 3.6 min.", "r²SCAN single point, 10 runs: from 9 s (12 atoms, 100 k-points) to 27 s (48 atoms, 4 k-points, cell with vacuum) on 4 vCPUs (AMD EPYC), summing to 2.7 min.", "r²SCAN single point, 8 runs (cell with vacuum): from 10 s (36 atoms, 20 k-points) to 27 s (60 atoms, 20 k-points) on 16 vCPUs (AMD EPYC), summing to 2.2 min.", "r²SCAN single point with band energies, 5 runs (cell with vacuum): from 20 s (36 atoms, 25 k-points, bands at 38 k-points) to 53 s (60 atoms, 20 k-points, bands at 38 k-points) on 16 vCPUs (AMD EPYC), summing to 3.0 min.", "r²SCAN single point with band energies, 2 runs (12 atoms, bands at 1 k-point): 6 s (54 k-points) and 7 s (72 k-points) on 4 vCPUs (AMD EPYC).", "HSE06 single point with band energies (12 atoms, 72 k-points, bands at 2 k-points): 21 s on 16 vCPUs (AMD EPYC).", "HSE06 single point, 5 runs (cell with vacuum): from 60 s (24 atoms, 9 k-points) to 5.9 min (36 atoms, 9 k-points) on 16 vCPUs (AMD EPYC), summing to 18 min.", "Together these used 11 vCPU-hours.", "These runs were for 5 cuts of its faces together."]}}